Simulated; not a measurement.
{"formula": "LaYAuZn", "space_group": "F-43m", "property": "Mössbauer parameters", "of": {"nucleus": "197Au"}, "method": {"name": "r²SCAN", "program": "dft", "known_error": "In our tests on ten salts, and no alloy, its splittings missed the measured ones by 0.4 mm/s on average, and by as much where they were small."}, "notes": ["The parameters are for atoms at rest. They are calculated with harder PAW data than usual. Velocities are for the γ ray of 77.3 keV.", "The line was fitted to shifts from −1.47 to +2.45 mm/s, so one outside that range may be further off.", "The values leave out spin–orbit coupling."], "structure": {"cell": {"a": 7.362}, "sites": [["La", "4a", 0, 0, 0], ["Y", "4b", 0.5, 0.5, 0.5], ["Au", "4c", 0.25, 0.25, 0.25], ["Zn", "4d", 0.75, 0.75, 0.75]], "relaxed_in": "r²SCAN", "starting_structure": "a calculated one from the Alexandria database"}, "values": {"sites": {"Au": {"isomer_shift_mm_per_s": null, "quadrupole_splitting_mm_per_s": 0}}}, "ground_state": {"method": "r²SCAN", "program": "dft", "energy_above_hull_meV_per_atom": 69, "magnetic_order": "none"}, "notes_on_the_results": {"notes": ["At Au the isomer shift comes out as +5.86 mm/s.", "By Löwdin's projections, Au's d orbitals hold 9.58 electrons. These counts move charge from anions to cations, so they compare only between sites with like neighbours, and to about 0.03 electron.", "The isomer shift is against a source in Pt, from the density at the nucleus by a straight line that is fitted to the measured shifts of 12 sites. It misses those by nearly a fifth of their range, so the shift isn't given as a value."]}, "run_times": {"this_property": ["r²SCAN single point with electric field gradients, 2 runs (4 atoms, 800 eV cutoff): 75 s (16×16×16 k-mesh) and 2.6 min (22×22×22 k-mesh) on 4 vCPUs (Intel Xeon).", "r²SCAN single point (4 atoms, 13×13×13 k-mesh): 18 s on 4 vCPUs (Intel Xeon).", "Together these used 17 vCPU-minutes."]}}